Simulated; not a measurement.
{"material": "amorphous SiO₂/largely crystalline HfO₂ with an oxide layer of 75% Dy and 25% Ti", "family": "dipole layers between amorphous silica and largely crystalline hafnia", "design": {"dopant": "Dy", "codopant": "Ti", "share": 25}, "added_cations_1e14_per_cm2": {"Dy": 5.44, "Ti": 1.81}, "method": "Learned potentials made this structure. NEP89 quenched the two films, and PET-MAD relaxed them, and then, with every mass set to 25 u, melted the middle of the stack at 5000 K, held it at 3200 K for 4.5 ps, cooled it to 1400 K in 9 ps and then to 100 K, and relaxed it. r²SCAN in our DFT code at 500 eV (PAW, Γ point, dipole correction) then relaxed it for up to 12 steps, towards 0.12 eV/Å. Atoms tagged 0 stayed where the potentials put them, and those tagged 2 moved as one body. The undoped stacks' and crystalline oxides' values were calculated beforehand in our DFT code, with the same PAW files. A threshold shift is the vacuum step of a blank, which is the same stack with a layer of HfO₂, less this stack's. The learned potential is poor for open 4f shells, so it melted Y in place of Dy, and only the DFT relaxation tells the two apart. There Dy is trivalent, with its 4f electrons held in the core, so their levels are left out of the gap.", "check_against_measurements": "This method missed its check: for six elements, differences between mean shifts were 0.32 V off, where 0.25 was allowed and predicting no change gives 0.44. That supports a large change's direction, and not its size. The other quantities are unchecked. Measured with Dy alone, in other stacks: about −0.25 V from a 1 nm cap, of which an unknown share reached the interface (Van Elshocht et al., Journal of Vacuum Science and Technology B 27, 209, 2009). Measured with Ti alone, in other stacks: about +0.25 V for 1 nm of its oxide (Maeng et al., Applied Physics Letters 96, 082905, 2010).", "limits": "There is no silicon channel, gate metal or fixed charge, and the layer was put at the interface by hand. The potentials have no explicit long-range electrostatics. PET-MAD's energies favour large dipoles more than r²SCAN's do, so it probably exaggerates differences between layers. The slab's free faces can set its gap. The melt's height is fixed by an assumed volume for each oxide, which the added thickness mostly repeats.", "note": "This is one small glass. Its step scatters from glass to glass by 0.6 to 1.2 V, depending on the layer, so only the mean of many is a prediction. A state's shares are as our DFT code divides it among the atoms, and another division would give other shares.", "caution": "Some of these results are doubtful; see the notes after them.", "zero_of_the_shifts": "The blank only adds HfO₂ to HfO₂, which should shift nothing, yet its vacuum step lies 0.26 ± 0.05 V from that of the stack with no layer, for an unknown cause. So the zero of these shifts is unsure by about that much, and those from the blank were mostly more negative than the measured ones. This layer's mean shift is negative from the blank and positive from the stack with no layer, so the calculation doesn't show which way it moves a threshold.", "threshold_shift_of_all_cells_V": {"mean": -0.188, "standard_error": 0.069, "cells": 127, "mean_from_the_stack_with_no_layer": 0.077}, "r2SCAN": {"vacuum_step_hafnia_less_silica_eV": -2.864, "slab_gap_eV": 3.134, "highest_filled_state_shares": {"O": 0.95, "Si": 0.03, "Hf": 0.0, "Dy": 0.01, "Ti": 0.0}, "lowest_empty_state_shares": {"O": 0.21, "Si": 0.0, "Hf": 0.04, "Dy": 0.01, "Ti": 0.73}, "threshold_shift_V": 2.09, "largest_force_left_eV_per_angstrom": 0.116, "dopants": {"Dy": {"effective_coordination_number": 5.66, "oxygen_bond_angstrom": 2.271, "share_of_its_oxygens_on_Si": 0.38, "share_of_its_oxygens_on_Hf": 0.62}, "Ti": {"effective_coordination_number": 3.69, "oxygen_bond_angstrom": 1.827, "share_of_its_oxygens_on_Si": 0.29, "share_of_its_oxygens_on_Hf": 0.57}}, "Si_O_Si_bridges": 40, "oxygens_on_one_Si": 16, "O_O_bonds": 0}, "structure_from_the_learned_potentials": {"cell_angstrom": [10.5, 10.5, 29.0], "elements": "O O O O O O Si O O O O Si O Si O O O O O O Si Si O O O Si O O Si Si O O Si O O O Si Si O O O Si O Si O Si O O O O O Si Si Si O O Si Si O Si O Si O Si O O O Si O O O Si O O O Hf O O O Hf Hf Hf O O O Hf Hf O O O O O O O O O O O Hf O O Hf O Hf O Hf O O Hf Hf O O Hf O O Hf Hf Hf O O O O O Hf Hf Hf O O O O O O Hf O O O Hf Hf O O Hf Hf O O Dy O Dy O Ti Dy O O Ti Dy O Dy O O O O O Dy O O O", "tags": "100011010110110101000100011010111101001101001011100110001101101100100010121122221211212212122221111112212112212121122112222121111212211211122212111111111111111111111", "positions_angstrom": [[9.488, 4.547, 14.217], [0.661, 9.747, 8.065], [6.392, 0.08, 5.8], [7.056, 6.276, 7.69], [9.364, 1.393, 11.673], [6.543, 4.31, 9.407], [3.548, 4.322, 8.312], [5.74, 6.841, 14.289], [1.014, 5.761, 5.442], [2.527, 8.487, 9.815], [6.694, 0.986, 15.843], [2.032, 4.522, 5.741], [4.423, 6.948, 11.215], [6.662, 9.313, 9.847], [0.21, 8.219, 5.947], [8.69, 2.104, 9.336], [8.786, 9.761, 6.79], [3.438, 5.381, 9.495], [6.623, 9.384, 8.214], [3.448, 2.837, 8.959], [7.683, 5.137, 8.621], [3.813, 8.48, 10.851], [4.848, 4.446, 7.343], [6.923, 8.059, 5.865], [3.56, 4.6, 5.089], [10.261, 6.287, 9.451], [2.716, 5.467, 12.258], [0.083, 6.417, 7.854], [1.725, 9.84, 9.332], [8.781, 2.547, 7.814], [7.535, 8.149, 10.601], [1.422, 1.378, 15.724], [5.27, 0.189, 15.482], [3.319, 8.96, 12.29], [0.452, 0.403, 5.687], [0.937, 0.008, 10.618], [10.4, 6.648, 6.243], [6.131, 1.59, 6.368], [0.638, 5.386, 10.428], [9.139, 6.859, 12.513], [1.228, 3.154, 5.292], [0.229, 0.645, 14.887], [7.602, 1.926, 6.927], [0.953, 1.858, 6.253], [10.132, 7.777, 10.145], [5.069, 4.354, 5.736], [8.73, 5.77, 9.632], [5.112, 9.232, 10.266], [6.924, 2.515, 11.303], [2.431, 1.623, 6.863], [10.278, 2.245, 7.307], [10.398, 0.145, 11.877], [8.06, 1.547, 10.706], [3.51, 1.493, 8.055], [5.62, 2.829, 5.416], [5.017, 1.381, 7.521], [9.004, 7.976, 11.319], [6.388, 4.02, 11.005], [8.871, 6.285, 5.757], [3.791, 5.421, 11.065], [9.452, 9.355, 12.049], [7.275, 6.494, 6.098], [7.238, 5.071, 11.797], [1.934, 5.998, 15.442], [2.263, 4.556, 7.353], [8.531, 4.134, 7.682], [7.334, 0.163, 10.397], [10.399, 9.663, 6.62], [6.222, 5.468, 5.343], [3.064, 0.186, 8.864], [5.386, 9.413, 14.526], [7.186, 9.444, 6.679], [4.335, 1.524, 15.333], [4.078, 10.239, 23.898], [6.303, 9.7, 19.145], [9.464, 7.949, 19.742], [9.314, 2.593, 21.897], [7.574, 7.799, 23.853], [7.58, 10.242, 23.901], [5.825, 3.84, 23.481], [4.354, 0.167, 18.612], [7.577, 1.182, 22.376], [4.886, 9.802, 16.843], [5.834, 6.945, 17.842], [4.076, 2.546, 23.848], [2.76, 2.829, 16.109], [4.08, 6.427, 22.375], [9.327, 0.063, 22.087], [2.22, 6.244, 18.492], [4.075, 4.99, 23.906], [6.408, 3.569, 14.264], [2.32, 2.586, 21.896], [0.58, 4.986, 23.911], [9.322, 7.84, 21.895], [5.829, 0.064, 22.084], [6.215, 4.51, 18.881], [9.093, 1.501, 18.034], [1.464, 6.81, 14.1], [2.337, 2.644, 19.677], [0.701, 3.818, 19.845], [2.616, 1.15, 18.161], [5.83, 9.092, 23.473], [5.823, 2.59, 21.893], [0.458, 5.166, 18.311], [7.575, 4.991, 23.91], [7.506, 0.173, 17.76], [7.606, 3.811, 16.561], [0.57, 2.544, 23.851], [9.324, 3.841, 23.485], [7.629, 5.463, 17.858], [5.829, 5.311, 22.091], [4.148, 1.339, 20.289], [7.577, 6.43, 22.381], [4.189, 6.606, 20.239], [2.25, 3.744, 17.827], [2.331, 9.088, 23.474], [0.581, 6.424, 22.378], [6.045, 7.907, 15.92], [8.996, 9.527, 18.646], [2.336, 7.836, 21.889], [7.57, 2.548, 23.854], [4.084, 7.797, 23.846], [9.328, 5.314, 22.099], [2.301, 7.663, 19.808], [4.077, 1.178, 22.373], [9.397, 2.62, 19.743], [0.466, 6.607, 20.28], [7.587, 7.002, 20.097], [0.543, 1.315, 20.104], [0.586, 7.795, 23.845], [7.574, 1.815, 20.267], [2.329, 5.308, 22.088], [9.328, 9.093, 23.479], [3.952, 3.807, 19.81], [0.89, 8.892, 19.126], [0.578, 10.235, 23.904], [5.754, 2.811, 19.816], [5.748, 7.864, 19.739], [9.475, 1.681, 14.975], [2.325, 0.06, 22.085], [0.576, 1.176, 22.378], [2.326, 3.84, 23.481], [3.834, 8.951, 19.428], [5.83, 7.839, 21.889], [0.459, 0.22, 18.012], [2.075, 4.377, 15.08], [7.453, 5.545, 13.754], [0.617, 0.343, 13.341], [9.249, 3.39, 15.584], [9.555, 7.816, 16.111], [0.694, 6.292, 16.454], [4.815, 4.207, 11.383], [6.033, 2.88, 15.757], [4.119, 5.272, 18.099], [3.399, 6.577, 15.862], [0.474, 5.471, 12.57], [7.742, 6.524, 15.98], [8.938, 4.442, 19.015], [7.612, 9.081, 16.443], [10.454, 9.832, 15.858], [9.374, 6.754, 18.096], [3.678, 7.284, 13.509], [10.34, 3.83, 16.88], [5.832, 1.592, 18.203], [4.592, 3.793, 16.507]]}, "structure_after_r2SCAN": {"cell_angstrom": [10.5, 10.5, 29.0], "elements": "O O O O O O Si O O O O Si O Si O O O O O O Si Si O O O Si O O Si Si O O Si O O O Si Si O O O Si O Si O Si O O O O O Si Si Si O O Si Si O Si O Si O Si O O O Si O O O Si O O O Hf O O O Hf Hf Hf O O O Hf Hf O O O O O O O O O O O Hf O O Hf O Hf O Hf O O Hf Hf O O Hf O O Hf Hf Hf O O O O O Hf Hf Hf O O O O O O Hf O O O Hf Hf O O Hf Hf O O Dy O Dy O Ti Dy O O Ti Dy O Dy O O O O O Dy O O O", "tags": "100011010110110101000100011010111101001101001011100110001101101100100010121122221211212212122221111112212112212121122112222121111212211211122212111111111111111111111", "positions_angstrom": [[9.539, 4.82, 14.234], [0.661, 9.747, 8.065], [6.392, 0.08, 5.8], [7.056, 6.276, 7.69], [9.354, 1.455, 11.662], [6.55, 4.327, 9.427], [3.548, 4.322, 8.312], [5.836, 7.203, 14.235], [1.014, 5.761, 5.442], [2.502, 8.509, 9.832], [6.837, 1.445, 15.726], [2.032, 4.522, 5.741], [4.43, 6.994, 11.156], [6.659, 9.394, 9.841], [0.21, 8.219, 5.947], [8.689, 2.144, 9.345], [8.786, 9.761, 6.79], [3.428, 5.399, 9.48], [6.623, 9.384, 8.214], [3.448, 2.837, 8.959], [7.683, 5.137, 8.621], [3.821, 8.534, 10.816], [4.848, 4.446, 7.343], [6.923, 8.059, 5.865], [3.56, 4.6, 5.089], [10.245, 6.332, 9.442], [2.759, 5.527, 12.253], [0.083, 6.417, 7.854], [1.721, 9.862, 9.314], [8.781, 2.547, 7.814], [7.563, 8.279, 10.631], [1.522, 1.736, 15.606], [5.435, 0.633, 15.326], [3.386, 9.015, 12.275], [0.452, 0.403, 5.687], [0.952, 0.091, 10.579], [10.4, 6.648, 6.243], [6.131, 1.59, 6.368], [0.633, 5.476, 10.449], [9.188, 6.995, 12.502], [1.228, 3.154, 5.292], [0.332, 0.986, 14.784], [7.602, 1.926, 6.927], [0.953, 1.858, 6.253], [10.117, 7.848, 10.094], [5.069, 4.354, 5.736], [8.724, 5.797, 9.631], [5.108, 9.285, 10.232], [6.991, 2.641, 11.385], [2.431, 1.623, 6.863], [10.278, 2.245, 7.307], [10.44, 0.264, 11.838], [8.044, 1.627, 10.714], [3.51, 1.493, 8.055], [5.62, 2.829, 5.416], [5.017, 1.381, 7.521], [9.045, 8.098, 11.297], [6.4, 4.112, 11.034], [8.871, 6.285, 5.757], [3.807, 5.459, 11.033], [9.546, 9.443, 12.065], [7.275, 6.494, 6.098], [7.166, 5.259, 11.785], [1.958, 6.267, 15.336], [2.263, 4.556, 7.353], [8.531, 4.134, 7.682], [7.258, 0.278, 10.395], [10.399, 9.663, 6.62], [6.222, 5.468, 5.343], [3.064, 0.186, 8.864], [5.672, 9.881, 14.372], [7.186, 9.444, 6.679], [4.441, 1.923, 15.246], [4.203, 10.781, 23.733], [6.398, 10.218, 18.999], [9.585, 8.462, 19.576], [9.439, 3.135, 21.732], [7.699, 8.341, 23.688], [7.705, 10.784, 23.736], [5.95, 4.382, 23.316], [4.484, 0.681, 18.427], [7.702, 1.724, 22.21], [5.038, 10.235, 16.684], [5.941, 7.455, 17.677], [4.2, 3.088, 23.683], [2.847, 3.182, 16.062], [4.205, 6.968, 22.21], [9.452, 0.604, 21.922], [2.322, 6.781, 18.341], [4.2, 5.532, 23.741], [6.374, 3.966, 14.198], [2.445, 3.128, 21.73], [0.705, 5.528, 23.745], [9.447, 8.382, 21.73], [5.954, 0.605, 21.918], [6.312, 5.032, 18.727], [9.189, 2.003, 17.848], [1.506, 7.07, 13.988], [2.452, 3.179, 19.52], [0.812, 4.328, 19.769], [2.76, 1.71, 17.951], [5.955, 9.634, 23.308], [5.948, 3.132, 21.727], [0.571, 5.666, 18.232], [7.7, 5.533, 23.745], [7.642, 0.632, 17.616], [7.693, 4.269, 16.465], [0.695, 3.086, 23.686], [9.449, 4.383, 23.32], [7.743, 5.964, 17.722], [5.954, 5.853, 21.926], [4.268, 1.841, 20.114], [7.702, 6.972, 22.215], [4.304, 7.132, 20.081], [2.334, 4.277, 17.722], [2.456, 9.63, 23.308], [0.706, 6.966, 22.213], [6.226, 8.396, 15.754], [9.109, 10.099, 18.614], [2.461, 8.377, 21.723], [7.695, 3.09, 23.688], [4.209, 8.339, 23.681], [9.453, 5.856, 21.933], [2.427, 8.188, 19.644], [4.202, 1.719, 22.208], [9.515, 3.133, 19.561], [0.59, 7.121, 20.132], [7.699, 7.517, 19.944], [0.67, 1.826, 19.922], [0.71, 8.336, 23.68], [7.697, 2.343, 20.11], [2.454, 5.85, 21.923], [9.453, 9.635, 23.313], [4.072, 4.32, 19.663], [1.002, 9.394, 18.964], [0.703, 10.777, 23.739], [5.87, 3.33, 19.644], [5.861, 8.372, 19.56], [9.579, 2.01, 14.888], [2.45, 0.602, 21.919], [0.701, 1.718, 22.213], [2.451, 4.382, 23.316], [3.947, 9.477, 19.254], [5.955, 8.381, 21.723], [0.561, 0.698, 17.856], [2.06, 4.654, 14.977], [7.528, 5.843, 13.695], [0.695, 0.578, 13.263], [9.352, 3.693, 15.613], [9.711, 8.183, 15.864], [0.744, 6.625, 16.34], [4.815, 4.243, 11.376], [6.101, 3.306, 15.72], [4.202, 5.776, 17.913], [3.428, 6.8, 15.766], [0.538, 5.599, 12.568], [7.871, 6.968, 15.84], [9.035, 4.98, 18.926], [7.822, 9.519, 16.348], [10.579, 10.2, 15.789], [9.482, 7.288, 17.935], [3.764, 7.308, 13.416], [10.428, 4.202, 16.908], [5.956, 2.104, 18.03], [4.638, 4.18, 16.446]]}, "notes_on_the_results": {"known_limit": "Where our DFT code holds a lanthanide's 4f shell in the core, it uses pslibrary's PAW files with an added f projector. That projector was set by agreement with VASP, so a repeat in VASP isn't wholly independent. "}, "run_times": ["melt and quench of 2 cells with the learned potential PET-MAD, 64 runs (165 atoms): 1,990 to 5,839 s each on 4 vCPUs (AMD EPYC, Intel Xeon).", "r²SCAN relaxation in our DFT code, 128 runs (165 atoms): 114 to 1,464 s each on 16 vCPUs (AMD EPYC, Intel Xeon).", "HSE06 single point in our DFT code, 4 runs (165 atoms): 517 to 882 s each on 16 vCPUs (AMD EPYC)."]}